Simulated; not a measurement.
{"formula": "CoF3", "space_group": "C2/c", "property": "band gap", "method": {"name": "HSE06, without phonons or spin–orbit coupling", "program": "dft", "known_error": "In our tests on 44 magnetic insulators of 3d metals, HSE06 missed the measured gap, mostly an edge of absorption, by 0.7 eV on average, and was usually too wide."}, "notes": ["HSE06's band edges were sought on its k-mesh, at points where the ground state's bands lie at or near their edges, and where its own levels pointed to a narrower gap. So a place that symmetry doesn't fix is usually taken from those bands, and is only rough.", "Excitations within a partly filled d shell can absorb light far below this gap.", "Coordinates of k are in the reciprocal axes of the conventional cell.", "The remaining notes are on the crystal's structure and ground state.", "r²SCAN+U can choose the wrong magnetic order, or give one to a crystal that really has none.", "With a U, an order of the d orbitals can distort a crystal far more than it really does."], "values": {"band_gap_eV": 4.08, "gap_type": "indirect", "valence_top_at": "near k = (1.12, 0.23, −0.14)", "conduction_bottom_at": "near k = (0.4, 0.4, 0)", "least_direct_gap_eV": 4.13, "least_direct_gap_at": "near k = (1.12, 0.23, −0.14)", "sizes_of_the_largest_moments_within_atomic_spheres_μB": {"Co": 3.18}}, "measured": ["Measured on CoF3 (R-3c): ordered moment 4.4 μB (for Co, 4.2 K).", "Measured on CoF3 (rhombohedral VF3 type, R-3c): ordered moment 4.4 μB (for Co, neutron diffraction)."], "structure": {"cell": {"a": 8.714, "b": 4.946, "c": 5.327, "beta": 123.16}, "sites": [["Co", "4c", 0.25, 0.25, 0], ["F", "4e", 0, 0.6334, 0.25], ["F", "8f", 0.1907, 0.0495, 0.253]], "relaxed_in": "r²SCAN+U (U = 2.3 eV on Co)", "starting_structure": "a measured one from the Crystallography Open Database"}, "ground_state": {"method": "r²SCAN+U", "program": "dft", "energy_above_hull_meV_per_atom": 0, "band_gap_eV": 2.45, "magnetic_order": "antiferromagnetic"}, "notes_on_the_results": {"notes": ["The remaining notes are on the crystal's structure and ground state.", "The crystal's relaxation began in space group R-3c with 8 atoms in the primitive cell, and didn't keep that symmetry."]}, "run_times": {"this_property": ["HSE06 single point with band energies (8 atoms, 80 k-points, bands at 5 k-points, spin-polarised): 4.6 min on 16 vCPUs (AMD EPYC)."]}}